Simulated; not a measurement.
{"formula": "Ca5Y", "space_group": "Cm", "property": "altermagnetism and spin splitting", "method": {"name": "r²SCAN", "program": "dft", "known_error": "Its classing of a given order agreed with a second analysis for all 137 antiferromagnets in our tests, so it is as sure as the calculated order and structure."}, "notes": ["These values belong to the calculated collinear order, which may well not be the real one, and another order would have others.", "The remaining notes are on the crystal's structure and ground state.", "r²SCAN can give a metal moments that are too large, or that the real one lacks, and can choose the wrong order."], "caution": "The crystal's structure or ground state is in some doubt; see the notes after the results.", "values": {"is_altermagnet": false, "largest_spin_moment_within_a_sphere_μB": 0.37}, "structure": {"cell": {"a": 14.276, "b": 3.852, "c": 9.302, "beta": 105.46}, "sites": [["Ca", "2a", 0, 0, 0], ["Ca", "2a", 0.0571, 0, 0.6201], ["Ca", "2a", 0.3293, 0, 0.6773], ["Ca", "2a", 0.385, 0, 0.275], ["Ca", "2a", 0.6663, 0, 0.3317], ["Y", "2a", 0.7198, 0, 0.9489]], "relaxed_in": "r²SCAN", "starting_structure": "a calculated one from the Alexandria database"}, "ground_state": {"method": "r²SCAN", "program": "dft", "energy_above_hull_meV_per_atom": 53, "magnetic_order": "antiferromagnetic"}, "notes_on_the_results": {"notes": ["In the calculated order, spins are parallel out to 16.22 Å, and opposed in all of the Y–Y pairs at 18.17 Å and in none at 18.37 Å. That leaves out the Y atoms with smaller moments. The real crystal's pattern can be another.", "It isn't an altermagnet, since a translation takes one spin's atoms to the other's, which makes the two spins' bands the same at every k-point. None of the orders that were searched is one.", "The remaining notes are on the crystal's structure and ground state.", "In its magnetic order, a distortion shifts atoms by up to 0.04 Å, which is averaged out in the structure that is given."]}}